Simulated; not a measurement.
{"formula": "Cs2CuSbCl6", "space_group": "Fm-3m", "property": "orbital make-up of the electronic states", "method": {"name": "r²SCAN+rVV10, with Löwdin's projections of the states", "program": "our DFT code", "known_error": "In our tests on 61 crystals, our DFT code and VASP agreed within 0.05 eV on a centre and 1 point on a share nine times in ten, but another choice of orbitals often changes a share by 10 to 60% of itself, and typically moves a centre by 0.1 eV, or by 0.3 for an early metal's d and 0.7 for a metal's p."}, "notes": ["Our DFT code projects the states on free atoms' orbitals, made orthogonal by Löwdin's method, and our own script averages over energy, so counts and shares are approximate.", "A shell's centre is the mean energy of the middle 80% of its filled states, over all its element's atoms, and its marks are the means around their 10% and 90% points. Its count includes its share of the bonds, so a formally empty shell has one too.", "Energies are from the valence-band top, and states are counted down to −12 eV, or −17 for Cs 5p, Sb 5s, Sb 5p and Cl 3p. A shell may have gaps between its marks, so its centre is a mean and needn't be a level. Weight in a distant band can pull a mark far out, and the centre too.", "The shares of the highest filled and the lowest empty state are means over any states that are degenerate with them. Those within 0.3 eV can differ, since a flatter band nearby can outweigh that state.", "The rest of the states lies in shells that aren't named, such as most elements' outer s, or in no orbital, as between the atoms. Most metals' empty p shells aren't projected on, so their neighbours' counts and shares take in part of that weight.", "The empty d shell of Cs isn't projected on, so the other atoms' shares take in part of that weight.", "These states are calculated without spin–orbit coupling, which would split Cs 5p and Sb 5p.", "The remaining notes are on the crystal's structure and ground state.", "r²SCAN binds monovalent Cu in halides too weakly against divalent Cu and the metal, by 0.3 to 0.5 eV for each Cu atom in our tests against measurement. So it makes the real CuCl, CuBr and CuI unstable, and halides with less Cu too stable.", "r²SCAN+rVV10 puts Cu's and Ag's filled d levels too high, so such a compound's gap is typically 1 to 2 eV too narrow, and can close."], "structure": {"cell": {"a": 10.313}, "sites": [["Cs", "8c", 0.25, 0.25, 0.25], ["Cu", "4a", 0, 0, 0], ["Sb", "4b", 0.5, 0.5, 0.5], ["Cl", "24e", 0.2415, 0, 0]], "relaxed_in": "r²SCAN+rVV10", "starting_structure": "a calculated one from the Open Quantum Materials Database"}, "values": {"filled_shells": {"Cs 5p": {"electrons_per_atom": 6.0, "centre_eV": -8.45, "lower_mark_eV": -8.5, "upper_mark_eV": -8.1}, "Cu 3d": {"electrons_per_atom": 9.8, "centre_eV": -1.32, "lower_mark_eV": -3.1, "upper_mark_eV": -0.7}, "Sb 5s": {"electrons_per_atom": 1.9, "centre_eV": -8.72, "lower_mark_eV": -13.2, "upper_mark_eV": -2.3}, "Sb 5p": {"electrons_per_atom": 2.0, "centre_eV": null, "lower_mark_eV": null, "upper_mark_eV": -1.9}, "Cl 3p": {"electrons_per_atom": 5.6, "centre_eV": -3.98, "lower_mark_eV": -6.0, "upper_mark_eV": -2.8}}, "shares_within_0.3_eV_of_the_valence_band_top_percent": {"Cu 3d": 55, "Cl 3p": 34, "Sb 5s": 7, "Sb 5p": 2, "the rest": 2}, "shares_within_0.3_eV_of_the_conduction_band_bottom_percent": {"Sb 5p": 56, "Cl 3p": 10, "Cu 3d": 1, "the rest": 33}, "shares_of_the_highest_filled_state_percent": {"Cu 3d": 53, "Cl 3p": 37, "Sb 5s": 8, "the rest": 2}, "shares_of_the_lowest_empty_state_percent": {"Sb 5p": 57, "Cl 3p": 6, "Cu 3d": 1, "the rest": 36}}, "ground_state": {"method": "r²SCAN+rVV10", "program": "our DFT code", "energy_above_hull_meV_per_atom": 17, "magnetic_order": "none"}, "notes_on_the_results": {"notes": ["Part of Sb 5p lies far down, among the s bands, which pull its lower mark down to −16.3 eV, and can pull its centre too, which comes out at −6.70 eV, so neither is given as a value.", "The highest energy at which Cs 5p holds most of the states is −8.31 eV, and the next band begins 1.45 eV above that."]}, "run_times": {"this_property": ["Our DFT code, r²SCAN+rVV10 single point with density of states (10 atoms, 5×5×5 k-mesh, 10×10×10 k-mesh for the density of states): 10 s on 16 vCPUs (Intel Xeon)."]}}